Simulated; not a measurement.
{"defect": "a vacancy of O", "place": "5.9 Å into the amorphous Al₂O₃ from interface 1, the upper As-terminated (001) face of GaAs under Al₂O₃", "stack": "Al₂O₃ on As-terminated GaAs(001)", "series": ["the O vacancy in a stack of Al₂O₃ on As-terminated GaAs(001), by its depth at interface 1, the upper As-terminated (001) face of GaAs under Al₂O₃"], "model": "The clean cell has 242 atoms and is 11.3 × 11.3 Å in the plane. It repeats 19 Å of GaAs and 12 Å of amorphous Al₂O₃, with no vacuum. The cell is a periodic stack of 19 Å of GaAs(001), at its own r²SCAN lattice in the plane, and 12 Å of amorphous Al₂O₃, of about 3.1 g/cm³. The channel's two faces have 12 As–Al and 4 As–H bonds, and 4 As–As between their own atoms. The film has just enough oxygen to close every shell. The learned potentials NEP89 and PET-MAD melted the film and cooled it over about 110 ps, with restraints that kept the faces' chosen bonds, the layers and a small dipole, and kept it from crystallising. It was chosen from several such quenches for a clean gap and a weak field in the channel, in r²SCAN. r²SCAN made and undid 24 defects in it, to let it settle, and relaxed its atoms and its period. A real interface has many local structures, and this is only one model. Its faces' As was allowed to bond to the film's metal but not to O, which sets a large dipole. Eight As atoms there are threefold. In HSE06 the film's bands, and probably its defects' levels with them, lie 1.0 eV lower against the channel than on a cation-terminated (001) face, and the barrier for electrons is 0.4 eV in place of 1.4. Measured barriers are nearer the latter.", "method": "Plane-wave PAW DFT in our DFT code, with waves that fade out about a cutoff of 510 eV and end at 561, the one k-point (¼, ¼, ¼) and 0.01 eV of Gaussian smearing. The meta-GGA r²SCAN and the screened hybrid HSE06 each relaxed all the atoms, at a fixed lattice. The learned potential PET-MAD, which knows no charge, relaxed 50 starts near this site and proposed 12 forms. Rough neutral single points, and then the relaxed states' orbitals, suggested which charges could be stable with the Fermi level between about -1.6 and 1.5 eV on HSE06's scale below. No charge past ±4 was tried, nor past ±2 in a cell that differs from the clean one only by an O atom or an added H. r²SCAN relaxed the likeliest forms, and some that were built by rule, with the charge +2, 0, −1 or −2. In each charge that it held, it also relaxed any new form among the lowest two that another learned potential found from those forms and 32 or more distortions. That search had two rounds, whose starts and forms are counted together, repeats included. The second had more and other distortions, and handed up to twice as many forms to r²SCAN. HSE06 relaxed the lowest of them and further starts, with the charge +2 or 0. Each charge's lowest state was then solved again, in every functional, with a free spin and a search for lower electronic states. A charge counts only if it stays at the defect. Its periodic images are removed by this study's own solution of Komsa and Pasquarello's model, with a Gaussian charge and a fitted dipole between layers of calculated permittivity, lined up at the far atoms. As a check, HSE06 relaxed each state again in a cell of twice the area, without that search. A layer's band edges are calculated apart, in the same functional on a k-mesh, and lined up by the potential at its inner atoms. They are the bulk material's, and lack a thin layer's confinement, though a monolayer's are those of the lone sheet. A crystal's have r²SCAN's shift from spin–orbit coupling, which nothing else has, and a glass's lie in the tails of its bands. No energy has vibrations or temperature.", "known_errors": "Against 10 measured levels of dangling bonds at Si and SiC under SiO₂, HSE06 was 0.58 eV off on average (28% of the gap). That failed our check, as it did no better between like cases than predicting no change. On Si its +1/0 levels were on average 0.31 eV too low (28%), and its 0/−1 levels 0.13 eV too high (12%). On SiC those of a C adatom over a second-layer C, which may not be the measured centre, were 2.01 eV too high (62%). Against 46 measured levels of main-group defects in bulk crystals, placed in the middle of such stacks' channels, HSE06 gave a value for 43, and was 0.13 eV off on average (7% of the gap). That missed our marks, but beat predicting no change between like cases. Against 24 measured levels of transition metals placed likewise, HSE06 was 0.18 eV off on average (13% of the gap). That passed our check. Against 9 measured levels in insulators, which are less surely assigned, HSE06 gave a value for 7, and was 0.54 eV off on average (8% of the insulator's calculated gap), mostly too low. That missed our marks, but beat predicting no change between like cases. Against 36 measured valence offsets at insulators, HSE06 was 0.73 eV off on average (36% of their size), mostly too low. That missed our marks, but beat predicting no change between like cases. HSE06's isotropic hyperfine couplings were a median of 22% from 9 measured ones. That missed our marks, but beat predicting no change between like cases. This stack's HSE06 barrier for holes from GaAs into amorphous Al₂O₃, as a mean over its interfaces, is 1.01 eV (36%) over the median of 3 laboratories' measurements, which span 0.7 eV. This stack's HSE06 barrier for electrons from the valence edge of GaAs into amorphous Al₂O₃, as a mean over its interfaces, is 1.87 eV (54%) under the median of 2 laboratories' measurements. A 4×4 k-mesh moved r²SCAN's formation energies of seven defects by up to 0.03 eV (about 1%) in a stack on Si that is 12 Å wide, and a Si vacancy's by 0.18 eV (about 5%) in one of 11 Å. The search for forms had one round unless the method says two, and it can miss a lower one, above all in a glass. After one round, a harder search put some charge over 0.1 eV lower in r²SCAN in 18 of 70 random defects, by 0.55 eV on average (19% of those formation energies) and up to 1.3. After two, a third round did so in 8 of 50 others, by 0.47 eV on average (23% of those formation energies) and up to 1.0. A state with fewer than two unpaired electrons had our DFT code's light search for lower electronic states, and its standard one lowered none of 180 such states. In 139 defects, VASP's r²SCAN levels on the same structures differed by 0.02 eV on average (0.8% of the first layer's HSE06 gap).", "notes": ["In HSE06 these atoms have left their sites in the clean stack, by up to 1.9 Å: in charge +2, Al141 and Al182. The energies and levels of such a charge include that rearrangement.", "A cell of twice the area moves HSE06's energy of charge +2 by +0.56 eV, so the values aren't converged to better than that.", "No vacancy was annealed. An ionic glass can close up around an ionised one, so charge +2 may reach lower forms, which would raise its levels. In two bulk cells of amorphous IGZO, anneals gained 0.5 to 0.9 eV, though much of that may have been the glass's own ageing.", "The defect may have further levels in its own layer's wider gap, since a charge whose orbital lies in the bands of GaAs can't be kept on it here.", "At a level outside the gap of GaAs, one of the two charges would in time give its carrier to those bands. It stays at the defect here, since this thin cell's gap is wider or its own atoms hold it."], "conventions": "Edges, levels and orbitals count from each functional's own valence edge of GaAs, where that layer comes nearest to the defect. A formation energy has the Fermi level there, and exchanges atoms with O₂ molecules. Atoms keep their numbers in the clean stack. The near atoms' places count from the defect's centre, with z across the layers. Each is at its periodic image nearest that, so a bond may cross the cell's edge. An IAO charge is an atom's charge in our DFT code's intrinsic atomic orbitals. A distortion includes any shift of whole layers against each other, which so small a cell can exaggerate.", "the_site_in_the_clean_stack_in_HSE06": {"atoms": [{"atom": "O166", "bonds_angstrom": ["Al 1.717", "Al 1.837", "Al 1.859"], "bond_angles_degrees": [100.0, 124.0, 135.8], "iao_charge": -0.9}], "distances_between_its_neighbours_angstrom": [2.83, 3.16, 3.29]}, "band_edges_eV": {"HSE06": {"GaAs": {"valence": 0.0, "conduction": 1.25}, "amorphous Al₂O₃": {"valence": -3.89, "conduction": 1.55}}, "HISS": {"GaAs": {"valence": 0.0, "conduction": 1.62}, "amorphous Al₂O₃": {"valence": -4.49, "conduction": 2.02}}, "TASK": {"GaAs": {"valence": 0.0, "conduction": 1.56}, "amorphous Al₂O₃": {"valence": -3.62, "conduction": 2.5}}, "r²SCAN": {"GaAs": {"valence": 0.0, "conduction": 0.85}, "amorphous Al₂O₃": {"valence": -3.26, "conduction": 1.12}}, "G₀W₀ from HSE06, in the bulk crystal, on HSE06's scale, with no like correction to the defect's levels": {"known_error": "G₀W₀'s edges aren't shown to be better than the hybrids'. It has no vertex terms or vibrations, its gap of Si is 1.41 eV, or 26% over the 1.12 measured at room temperature, and a start from r²SCAN made seven crystals' gaps 6 to 15% narrower.", "GaAs": {"valence": -0.58, "conduction": 0.91}}}, "lowest held charges as the Fermi level rises through the gap of GaAs": {"HSE06": ["0"], "HISS": ["0"], "TASK": ["0"], "r²SCAN": ["0"]}, "charge_transition_levels": [{"charges": "+2/0", "eV": {"HSE06": -0.59, "HISS": -0.54, "TASK": -0.76, "r²SCAN": -0.83}, "against GaAs": {"under the valence edge": ["HSE06", "HISS", "TASK", "r²SCAN"]}, "in_HSE06": {"both_charges_can_be_the_lowest": true, "mass_weighted_distortion_angstrom_root_u": 21.8, "note": "The two charges differ in their bonds, so the distortion and any relaxation energy include that rebonding, which may have a barrier.", "from the edges of GaAs, eV": {"over_valence": -0.59, "under_conduction": 1.84}, "from the edges of amorphous Al₂O₃, eV": {"over_valence": 3.29, "under_conduction": 2.14}, "eV in a cell of twice the area": -0.87}}], "charge_states": [{"charge": "+2", "formation_energy_eV": {"HSE06": 7.46, "HISS": 7.83, "r²SCAN": 8.23}, "in_HSE06": {"net_spin_moment_mu_B": 0, "atoms": [{"atom": "Al141", "bonds_angstrom": {"O197": 1.835, "O132": 1.85, "O203": 1.898, "O147": 1.963, "O181": 2.034, "O208": 2.039}, "iao_charge": 1.28, "iao_charge_in_the_clean_stack": 1.35}, {"atom": "Al195", "bonds_angstrom": {"O149": 1.778, "O239": 1.803, "O161": 1.832, "O193": 1.887}, "bond_angles_degrees": [90.8, 93.8, 100.1, 110.2, 118.7, 136.3], "iao_charge": 1.37, "iao_charge_in_the_clean_stack": 1.31}, {"atom": "Al182", "bonds_angstrom": {"O187": 1.7, "O145": 1.78, "O111": 1.797, "O200": 1.834}, "bond_angles_degrees": [101.5, 107.2, 108.9, 109.8, 111.2, 118.0], "iao_charge": 1.36, "iao_charge_in_the_clean_stack": 1.3}, {"atom": "O122", "bonds_angstrom": {"Al216": 1.772, "Al219": 1.814, "Al110": 1.852}, "bond_angles_degrees": [111.6, 121.8, 125.1], "iao_charge": -0.89, "iao_charge_in_the_clean_stack": -0.9}, {"atom": "Al123", "bonds_angstrom": {"O170": 1.737, "O131": 1.741, "O156": 1.788, "O111": 1.794}, "bond_angles_degrees": [94.8, 95.4, 98.8, 109.0, 117.1, 133.6], "iao_charge": 1.36, "iao_charge_in_the_clean_stack": 1.37}, {"atom": "O187", "bonds_angstrom": {"Al159": 1.693, "Al182": 1.7}, "bond_angles_degrees": [133.6], "iao_charge": -0.95, "iao_charge_in_the_clean_stack": -0.89}, {"atom": "O138", "bonds_angstrom": {"Al171": 1.735, "Al163": 1.809, "Al209": 1.811}, "bond_angles_degrees": [102.3, 118.8, 130.8], "iao_charge": -0.92, "iao_charge_in_the_clean_stack": -0.87}, {"atom": "Al231", "bonds_angstrom": {"O229": 1.777, "O132": 1.782, "O177": 1.83, "O175": 1.865}, "bond_angles_degrees": [83.8, 92.4, 107.7, 110.9, 123.1, 138.3], "iao_charge": 1.37, "iao_charge_in_the_clean_stack": 1.33}], "distances_across_the_defect_angstrom": {"Al195–Al182": 4.51, "Al141–Al195": 5.08, "Al141–Al182": 5.29}, "new_bonds_angstrom": {"Al110–O239": 2.02, "O122–Al219": 1.81, "Al123–O156": 1.79, "Al141–O147": 1.96, "Al141–O181": 2.03, "Al141–O208": 2.04, "Al174–O228": 2.23, "Al182–O200": 1.83, "O198–Al224": 2.09, "O203–Al217": 2.1}, "broken_bonds_angstrom": {"O122–Al182": 3.25, "Al123–O187": 3.32, "O138–Al231": 2.9, "O156–Al219": 2.89, "O181–Al184": 2.34, "Al182–O239": 3.74}, "largest_move_of_a_host_atom_angstrom": {"within 5 Å": 1.87, "beyond": 0.55}, "included_correction_for_periodic_images_eV": 0.18, "near_atoms_angstrom": {"Al195": [-0.34, -0.19, -2.03], "O187": [-2.01, -0.16, 0.87], "O239": [-0.7, 1.52, -1.62], "O161": [1.1, -1.32, -1.87], "Al110": [0.9, 2.5, -0.86], "O132": [1.92, -0.48, 2.03], "O229": [2.24, 1.85, 0.28], "O149": [-1.67, -1.38, -1.99], "Al159": [-1.93, -1.78, 1.35], "O136": [1.79, 1.43, -2.07], "O197": [-0.43, -2.01, 2.36], "O122": [-0.24, 3.22, 0.41], "Al182": [-2.53, 1.27, 1.63], "Al231": [2.49, 1.2, 1.92], "O203": [2.24, -2.55, 0.63], "Al141": [1.39, -2.23, 2.3], "Al124": [2.11, -2.57, -1.12], "O145": [-1.25, 1.88, 2.7], "O111": [-2.78, 2.36, 0.22], "Al216": [-0.03, 3.08, 2.17], "O193": [0.13, 0.2, -3.81], "O177": [1.61, 2.61, 2.69], "Al219": [-1.81, 3.75, -0.32], "Al123": [-4.03, 1.78, -0.92], "O170": [-4.04, 0.58, -2.18], "O175": [4.18, 0.42, 1.96], "O147": [3.27, -2.56, 2.74], "O200": [-4.08, 1.2, 2.61], "O181": [1.3, -4.25, 2.51], "O208": [1.22, -2.48, 4.31], "O131": [-5.4, 1.82, 0.15], "O156": [-4.36, 3.38, -1.64], "Al171": [5.62, 1.46, 1.83], "O138": [4.83, 2.73, 2.7], "Al209": [4.59, 2.55, 4.49], "Al163": [4.92, 4.53, 2.51]}}, "change of HSE06's formation energy in a cell of twice the area, eV": 0.56, "higher_forms_without_the_electronic_search": {"r²SCAN": [{"eV_higher": 0.93, "net_spin_moment_mu_B": 0, "new_bonds_angstrom": {"Al141–O147": 2.04, "Al141–O208": 1.98, "Al174–O228": 2.06, "O203–Al217": 2.17}, "broken_bonds_angstrom": {"Al174–O203": 2.55}}]}}, {"charge": "0", "formation_energy_eV": {"HSE06": 6.27, "HISS": 6.76, "r²SCAN": 6.58}, "in_HSE06": {"net_spin_moment_mu_B": 0, "atoms": [{"atom": "Al141", "bonds_angstrom": {"O132": 1.748, "O203": 1.845, "O197": 1.854, "Al195": 2.791}, "bond_angles_degrees": [88.1, 95.3, 106.3, 109.4, 114.5, 138.9], "iao_charge": 0.9, "iao_charge_in_the_clean_stack": 1.35}, {"atom": "Al195", "bonds_angstrom": {"O149": 1.787, "O239": 1.79, "O161": 1.798, "Al141": 2.791}, "bond_angles_degrees": [81.7, 103.2, 107.6, 109.1, 116.7, 136.6], "iao_charge": 1.06, "iao_charge_in_the_clean_stack": 1.31}, {"atom": "Al182", "bonds_angstrom": {"O111": 1.812, "O122": 1.851, "O187": 1.897, "O145": 1.923, "O239": 2.019}, "iao_charge": 1.19, "iao_charge_in_the_clean_stack": 1.3}, {"atom": "O193", "bonds_angstrom": {"Al140": 1.828, "Al127": 1.842, "Al206": 1.88}, "bond_angles_degrees": [94.9, 97.2, 158.1], "iao_charge": -0.9, "iao_charge_in_the_clean_stack": -0.86}], "distances_across_the_defect_angstrom": {"Al195–Al182": 2.77, "Al141–Al195": 2.79, "Al141–Al182": 3.0}, "new_bonds_angstrom": {"Al141–Al195": 2.79}, "broken_bonds_angstrom": {"O193–Al195": 2.65}, "largest_move_of_a_host_atom_angstrom": {"within 5 Å": 0.35, "beyond": 0.09}, "localised_orbitals": [{"eV": -2.44, "spin": "both", "filling": 1.0, "share_on_the_near_atoms": 0.74, "largest_shares": {"Al141": 0.24, "Al195": 0.16, "Al182": 0.07, "O187": 0.04}}], "included_correction_for_periodic_images_eV": 0.0, "near_atoms_angstrom": {"Al141": [0.79, -0.73, 1.03], "Al195": [-0.34, -0.38, -1.5], "Al182": [-1.18, 1.45, 0.41], "O239": [-0.95, 1.3, -1.59], "O187": [-2.5, 0.08, 0.37], "O161": [1.15, -1.25, -2.0], "O197": [-0.5, -1.56, 2.06], "O122": [0.12, 2.76, 0.46], "Al159": [-2.1, -1.48, 1.15], "O132": [1.96, 0.05, 2.07], "O203": [2.15, -1.85, 0.45], "O145": [-0.93, 1.53, 2.32], "O149": [-1.65, -1.5, -1.96], "O136": [1.93, 1.63, -1.89], "Al110": [1.48, 2.8, -0.61], "Al124": [2.18, -2.42, -1.19], "O111": [-2.57, 2.54, 0.01], "O193": [0.24, 0.35, -3.98], "Al206": [1.27, -1.21, -3.79], "Al127": [1.61, 1.56, -3.77], "Al140": [-1.17, -0.49, -4.78]}}, "change of HSE06's formation energy in a cell of twice the area, eV": 0.01}], "to_add_to_HSE06's_formation_energies_eV": {"with O from amorphous Al₂O₃ that is in equilibrium with the element Al": -5.0}, "charges_tried_and_not_held": {"r²SCAN": {"−1": "the charge or a change of bonds went elsewhere in the stack", "−2": "the charge or a change of bonds went elsewhere in the stack"}}, "agreement_of_the_functionals": {"formation_energies_of_one_sign": "2 of 2"}, "run_times": ["r²SCAN relaxation in our DFT code, 12 runs (241 to 242 atoms): 146 to 820 s each on 16 vCPUs (AMD EPYC, Intel Xeon, Intel Xeon 6975P-C).", "search of the defect's forms with the learned potential PET-MAD, 2 runs (241 atoms): 343 to 389 s each on 16 vCPUs (AMD EPYC).", "r²SCAN single point with a search for lower states in our DFT code, 3 runs (241 to 242 atoms): 100 to 251 s each on 32 vCPUs (AMD EPYC, AMD EPYC 9755).", "r²SCAN rough single points on the proposed forms in our DFT code, 2 runs (241 atoms): 77 to 174 s each on 16 vCPUs (AMD EPYC, Intel Xeon).", "relaxations with a learned potential, and not DFT, 4 runs (241 atoms): 8 to 17 s each on one shared H100.", "HSE06 relaxation in our DFT code, 2 runs (242 to 484 atoms): 32 to 51 s each on one H200.", "HSE06 single point with a search for lower states in our DFT code (242 atoms): 48 s on one H200.", "HSE06 relaxation in our DFT code, 2 runs (241 atoms): 344 to 695 s each on 32 vCPUs (AMD EPYC, Intel Xeon).", "HSE06 single point with a search for lower states in our DFT code, 2 runs (241 atoms): 1,160 to 1,657 s each on 32 vCPUs (AMD EPYC, Intel Xeon).", "HISS single point with a search for lower states in our DFT code, 2 runs (241 atoms): 961 to 1,023 s each on 32 vCPUs (AMD EPYC).", "HISS single point with a search for lower states in our DFT code (242 atoms): 74 s on one H200.", "TASK single point with a search for lower states in our DFT code, 3 runs (241 to 242 atoms): 99 to 402 s each on 32 vCPUs (AMD EPYC, AMD EPYC 9755, Intel Xeon).", "HSE06 relaxation in our DFT code, 2 runs (483 atoms): 54 to 66 s each on one H100."]}